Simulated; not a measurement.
{"formula": "Sr6Ru3O14", "space_group": "P3", "property": "Mössbauer parameters", "of": {"nucleus": "99Ru"}, "method": {"name": "r²SCAN", "program": "dft", "known_error": "In our tests its isomer shifts missed 11 measured ones by 0.06 mm/s on average, of a range of 1.9."}, "notes": ["The parameters are for atoms at rest. Velocities are for the γ ray of 89.4 keV. The coupling is eQVzz, for the excited level's tabulated quadrupole moment Q of +231 mb (Stone, IAEA, INDC(NDS)-0833, 2021). A site's number counts its element's sites in the structure's order.", "The hyperfine field rests on the calculated magnetic order, leaves out its orbital and dipolar parts, which can be as large, and isn't given as a value. In our tests on two oxides, with parallel spins, it was 0.9 and 2.9 times the measured one.", "The isomer shift is against Ru metal, from the density at the nucleus by a straight line that is fitted to the measured shifts of 11 sites. Four of those are complex ions, which we calculated in salts of our own choice. We haven't compared this nucleus's calculated couplings with measured ones.", "The gradients are those of the magnetic state, whose order, uneven filling of the orbitals or slight distortion can give a site a gradient or an asymmetry that the structure's symmetry forbids.", "The gradient at Ru depends on how its open d shell is filled, which spin–orbit coupling, left out here, can change. In our tests on four salts of Fe with nearly degenerate d orbitals, the splittings were mostly 1.6 to 3 times too large.", "Where the asymmetry is near 1, the signs and Vzz's axis say little.", "The remaining notes are on the crystal's structure and ground state.", "r²SCAN can choose the wrong magnetic order, or give one to a crystal that really has none."], "caution": "Some of these results are doubtful; see the notes after them.", "values": {"sites": {"Ru1": {"isomer_shift_mm_per_s": 0.12, "quadrupole_coupling_mm_per_s": 0.88, "Vzz_1e21_V_per_m2": 11.3, "asymmetry": 0.99, "contact_hyperfine_field_T": null}, "Ru2": {"isomer_shift_mm_per_s": 0.41, "quadrupole_coupling_mm_per_s": -0.11, "Vzz_1e21_V_per_m2": -1.37, "asymmetry": 0.32, "Vzz_axis": "towards a neighbouring O", "contact_hyperfine_field_T": null}, "Ru3": {"isomer_shift_mm_per_s": 0.03, "quadrupole_coupling_mm_per_s": 0.11, "Vzz_1e21_V_per_m2": 1.42, "asymmetry": 0.36, "Vzz_axis": "at 43° to its shortest bond (to O)", "contact_hyperfine_field_T": null}}, "mean_isomer_shift_mm_per_s": 0.18}, "structure": {"cell": {"a": 8.83, "c": 5.289}, "sites": [["Sr", "3d", 0.0058, 0.4467, 0], ["Sr", "3d", 0.2982, 0.2111, 0.4626], ["Ru", "1a", 0, 0, 0.0145], ["Ru", "1b", "1/3", "2/3", 0.5598], ["Ru", "1c", "2/3", "1/3", 0.6524], ["O", "1a", 0, 0, 0.6785], ["O", "1b", "1/3", "2/3", 0.224], ["O", "3d", 0.0636, 0.2077, 0.1753], ["O", "3d", 0.2004, 0.743, 0.7002], ["O", "3d", 0.4549, 0.2598, 0.8645], ["O", "3d", 0.5258, 0.1204, 0.4465]], "relaxed_in": "r²SCAN", "starting_structure": "a calculated one from the Alexandria database"}, "ground_state": {"method": "r²SCAN", "program": "dft", "energy_above_hull_meV_per_atom": 99, "magnetic_order": "ferrimagnetic", "kind_of_order_is_decided_in_this_method": false}, "notes_on_the_results": {"notes": ["At Ru1 the asymmetry is so near 1 that the quadrupole coupling and Vzz have no sign.", "At Ru1 the calculation gives a contact hyperfine field of size 16.4 T.", "At Ru2 the calculation gives a contact hyperfine field of size 28.5 T.", "At Ru3 the calculation gives a contact hyperfine field of size 46.5 T.", "By Löwdin's projections, Ru1's d orbitals hold 6.16 electrons, and dxy + dx²−y² − (dxz + dyz)/2 − dz² is +0.61, with z along the axis of Vzz; Ru2's d orbitals hold 6.00 electrons, and dxy + dx²−y² − (dxz + dyz)/2 − dz² is +0.16, with z along the axis of Vzz; Ru3's d orbitals hold 6.01 electrons, and dxy + dx²−y² − (dxz + dyz)/2 − dz² is 0.00, with z along the axis of Vzz. These counts move charge from anions to cations, so they compare only between sites with like neighbours, and to about 0.03 electron. A positive imbalance makes Vzz more positive, but uneven p orbitals, which aren't counted, often outweigh it.", "The remaining notes are on the crystal's structure and ground state.", "The magnetic order is undecided, since the lowest states are too close to rank with confidence.", "A distortion to a lower symmetry strains the crystal by up to 0.4% and shifts atoms by up to 0.08 Å, which is averaged out in the structure that is given.", "Without a U, the gap in r²SCAN of a compound with moments on an open d shell can be several times too narrow.", "The ground state leaves out spin–orbit coupling, which is strong on Ru, and can change or remove the moments, and with them the order and any gap."]}, "run_times": {"this_property": ["r²SCAN single point with electric field gradients, 2 runs (46 atoms, spin-polarised): 5.8 min (80 k-points) and 17 min (150 k-points) on 16 vCPUs (AMD EPYC).", "r²SCAN single point (46 atoms, 150 k-points, spin-polarised): 24 min on 16 vCPUs (AMD EPYC).", "Together these used 12 vCPU-hours."]}}